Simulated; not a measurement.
{"formula": "Rb4Th2(P2Se6)3", "space_group": "P-1", "property": "point defect", "of": {"defect": "interstitial H"}, "method": {"name": "r²SCAN+rVV10 supercell at one k-point, searched from several starting structures in PBEsol, corrected for its size, and set against HSE06's band edges", "program": "VASP 6.6.1, with our DFT code for the band edges and the permittivity, and pydefect 0.10.1 for the correction", "known_error": "Hydrogen's levels were 0.07 eV from measured ones on average in eight semiconductors; formation energies were 0.5 eV off for Schottky and Frenkel pairs, nearly all in halides, and a like calculation of neutral oxygen vacancies was 0.8 eV off."}, "notes": ["Charges from +1 to −1 were calculated, in a supercell of 60 atoms whose images lie 10.3 Å apart. There, at one mean-value k-point, away from Γ, VASP relaxed 15 defect structures with PBEsol, and then, with r²SCAN+rVV10, the best at each charge that the defect held. A relaxation stops, often at its first step in the second functional, once it is predicted to gain under 4 meV more in the first or 8 meV in the second, and that gain is counted. One that runs out of steps may have up to 50 meV left. The size correction (after Kumagai and Oba) uses a static permittivity of 9.2 to 11.9 by axis.", "H₂ is taken as no richer than at 1000 K and 1 bar, and all else is at 0 K.", "Only its likeliest places were calculated, so a lower one may have been missed. Only the nearest neighbours are listed, so longer bonds may be left out.", "The remaining notes are on the crystal's structure and ground state.", "A measured crystal that otherwise matches it is reported with a distortion to a lower symmetry, which the calculated one lacks.", "The gap in r²SCAN+rVV10 is typically 20 to 30% too narrow, by our tests."], "caution": "Some of these results are doubtful; see the notes after them.", "structure": {"cell": {"a": 10.3, "b": 10.546, "c": 16.693, "alpha": 90.4, "beta": 107.74, "gamma": 91.85}, "sites": [["Rb", "2i", 0.0239, 0.2521, 0.0321], ["Rb", "2i", 0.2585, 0.3186, 0.3705], ["Rb", "2i", 0.296, 0.8296, 0.6522], ["Rb", "2i", 0.4541, 0.7394, 0.9597], ["Th", "2i", 0.1948, 0.7755, 0.2784], ["Th", "2i", 0.2266, 0.2813, 0.6705], ["P", "2i", 0.0444, 0.9579, 0.7739], ["P", "2i", 0.0704, 0.5764, 0.4906], ["P", "2i", 0.2154, 0.085, 0.8512], ["P", "2i", 0.2739, 0.5695, 0.1218], ["P", "2i", 0.4599, 0.4948, 0.2152], ["P", "2i", 0.4911, 0.9285, 0.4466], ["Se", "2i", 0.0053, 0.9419, 0.351], ["Se", "2i", 0.0126, 0.2454, 0.4858], ["Se", "2i", 0.0313, 0.5647, 0.3518], ["Se", "2i", 0.0996, 0.7644, 0.7789], ["Se", "2i", 0.1105, 0.2711, 0.8271], ["Se", "2i", 0.1139, 0.0019, 0.1673], ["Se", "2i", 0.1237, 0.5171, 0.1871], ["Se", "2i", 0.2448, 0.4886, 0.0001], ["Se", "2i", 0.2734, 0.0296, 0.9793], ["Se", "2i", 0.2725, 0.5155, 0.5657], ["Se", "2i", 0.2945, 0.1129, 0.5379], ["Se", "2i", 0.2959, 0.7768, 0.1279], ["Se", "2i", 0.3574, 0.4507, 0.8195], ["Se", "2i", 0.3692, 0.7668, 0.4687], ["Se", "2i", 0.3741, 0.0831, 0.7886], ["Se", "2i", 0.3789, 0.0112, 0.3269], ["Se", "2i", 0.4181, 0.2947, 0.2186], ["Se", "2i", 0.468, 0.6175, 0.3277]], "relaxed_in": "r²SCAN+rVV10", "starting_structure": "a measured one from the Crystallography Open Database"}, "values": {"host_band_gap_eV": 2.33, "stable_charges": [1, -1], "transition_levels": [{"charges": "+1/-1", "above_valence_band_eV": 1.31, "below_conduction_band_eV": 1.03}], "formation_energy_with_fermi_level_at_valence_band_top_eV": {"+1": 0.39, "-1": 3.0}, "formation_energy_with_fermi_level_in_mid_gap_eV": 1.56, "growth_for_these_energies": {"favours_the_defect": "most", "chemical_potentials_from_elements_at_0_K_eV": {"H": -0.71}, "in_equilibrium_with": ["H₂ gas at 1000 K and 1 bar"]}}, "ground_state": {"method": "r²SCAN+rVV10", "program": "our DFT code", "energy_above_hull_meV_per_atom": 0, "magnetic_order": "none"}, "notes_on_the_results": {"notes": ["Aligned by the mean electrostatic potential, HSE06's valence-band top lies 0.29 eV below r²SCAN+rVV10's, and its conduction-band bottom 0.26 eV above r²SCAN+rVV10's, whose gap is 1.78 eV with the supercell's settings. These values leave out spin–orbit coupling, which hardly changes the ground state's gap. Unless it is said below, a deep level stays put while those edges move, so its depth changes by that edge's shift.", "The level (+1/−1) takes more than one electron at once (negative U), and there the charge 0 lies 0.26 eV higher with its electron self-trapped (and its self-interaction taken out).", "At a charge of +1, it has 1 Se at 1.54 Å. At a charge of −1, it has 1 P at 1.42 Å.", "The following capture's numbers are only for information, and aren't settled, since one of its two states is never stable. At a charge of 0 the defect can capture a hole from the valence-band top, which frees 1.56 eV. The atoms then move, by 8.4 amu^½ Å in mass-weighted distance, and give 0.66 eV to phonons, so the emission peaks at 0.90 eV. Of that relaxation, 0.08 eV is the correction for the cell's size, mostly for the ions' polarisation beyond it. The motion and its forces are only those within the cell. By the forces that set off that motion, the phonons' mean energy is 18 meV, and so the Huang–Rhys factor is 37. That makes the band 0.26 eV wide at half its height in the cold, and 0.44 eV at 300 K. The two states' parabolas cross 0.31 eV up, which is the classical barrier to capture without light. Any error in HSE06's gap passes into these energies. This capture is at the level (+1/0), 1.56 eV above the valence-band top and 0.77 eV below the conduction-band bottom. That isn't among the levels above, since the state at a charge of 0 misses being stable by 0.26 eV where it comes nearest. In that state the electron traps itself. 32% of its orbital is on one Se, with 21% on one P and 15% in all on two more Se nearby. The first Se's bond to P, of 2.15 Å, lengthens by 0.49 Å, and its 4 bonds to Rb, of 3.70 to 4.02 Å, change by between −0.18 and +0.21 Å. The Se moves 0.61 Å relative to those neighbours. A bond forms between one H and one Se, which close from 2.33 to 1.48 Å. A bond breaks between one H and one Se, which part from 1.54 to 2.86 Å.", "Much of the conduction-band bottom lies on Th, whose 5f levels r²SCAN+rVV10 misplaces, so the defect's levels are less sure than usual.", "With the Fermi level at the valence-band top, the formation energy is 1.95 eV at a charge of 0. By these runs that charge is never stable.", "The remaining notes are on the crystal's structure and ground state.", "The crystal's relaxation began in space group P1 with 60 atoms in the primitive cell, and ended within 0.03 Å of the higher symmetry of space group P-1."]}, "run_times": {"this_property": ["Our DFT code, r²SCAN single point (60 atoms, 9 k-points): 5 s on one H100 GPU.", "Our DFT code, r²SCAN single point (60 atoms, 24 k-points): 73 s on 16 vCPUs (Intel Xeon).", "Our DFT code, r²SCAN single point with band energies, 4 runs (60 atoms): from 32 s (12 k-points, bands at 4 k-points) to 3.4 min (9 k-points, bands at 15 k-points) on 16 vCPUs (AMD EPYC), summing to 7.5 min.", "Our DFT code, HSE06 single point with band energies (60 atoms, 4 k-points, bands at 3 k-points): 37 min on 32 vCPUs (AMD EPYC).", "Our DFT code, r²SCAN DFPT Γ-point phonons, permittivity and Born charges with their ground state (60 atoms, 12 k-points, further k-points of its own for the field's response): 35 s on one H100 GPU.", "pydefect, finite-size charge corrections, 30 runs: 2 to 5 s each on 4 vCPUs, summing to 82 s.", "Its runs, timed or not, include those on the perfect crystal, and any on an element, but not those behind its hull of competing phases."]}}